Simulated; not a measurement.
{"formula": "Ti3Te4", "space_group": "C2/m", "property": "plasma frequency and Fermi velocity", "method": {"name": "r²SCAN+rVV10", "program": "The DFT code and BoltzTraP2 26.3.1", "known_error": "In our tests on 28 metals, its plasma frequencies missed the measured ones by 13% in the median and were mostly too high, most of all in the magnets Fe and FeSn, at 1.7 and 2.6 times the measured."}, "notes": ["BoltzTraP2 interpolated the bands from 952 irreducible k-points. The sums over the Fermi surface are at 300 K, without spin–orbit coupling. The plasma frequency is Drude's, unscreened. All electrons are taken to have one mean free path λ, which isn't calculated. Correlations that make electrons heavier are left out.", "These are the figures of the magnetic order that is given, and can change much with that order.", "The remaining notes are on the crystal's structure and ground state.", "r²SCAN+rVV10 can give a metal moments that are too large, or that the real one lacks, and can choose the wrong order."], "structure": {"cell": {"a": 14.508, "b": 3.856, "c": 6.979, "beta": 117.91}, "sites": [["Ti", "2a", 0, 0, 0], ["Ti", "4i", 0.2506, 0, 0.2981], ["Te", "4i", 0.1092, 0, 0.4517], ["Te", "4i", 0.3634, 0, 0.0308]], "relaxed_in": "r²SCAN+rVV10", "starting_structure": "a calculated one from the Materials Project"}, "values": {"plasma_frequency_eV": 1.4, "rms_fermi_velocity_1e5_m_per_s": 1.92, "resistivity_times_mean_free_path_1e-16_ohm_m2": 54.2, "lowest_plasma_frequency_eV": 0.82, "highest_plasma_frequency_eV": 1.74, "resistivity_times_mean_free_path_along_best_axis_1e-16_ohm_m2": 37.7, "resistivity_times_mean_free_path_along_worst_axis_1e-16_ohm_m2": 124, "spin_polarisation_of_current_percent": 2}, "ground_state": {"method": "r²SCAN+rVV10", "program": "dft", "energy_above_hull_meV_per_atom": 0, "magnetic_order": "ferrimagnetic"}, "notes_on_the_results": {"notes": ["The plasma frequency is 1.74 eV along b, 1.47 at 29° from the normal to the ab plane and 0.82 at 29° from a, with a root mean square of 1.40.", "The resistivity times λ is 37.7 × 10⁻¹⁶ Ω m² along b, 48.3 at 28° from the normal to the ab plane and 124 at 28° from a, with a harmonic mean of 54.2.", "The mean plasma frequency is 1.00 eV for the majority spin and 0.98 eV for the minority spin, which add in squares. In these sums the two spins have 0.20 and 0.30 states per eV and atom, with root-mean-square velocities of 2.16 and 1.74 × 10⁵ m/s. With one relaxation time, the current's spin polarisation is 2%, in favour of the majority spin.", "The remaining notes are on the crystal's structure and ground state.", "Spin–orbit coupling takes the ground state's density of states at the Fermi level from 0.54 to 0.69 per eV per atom."]}, "run_times": {"this_property": ["r²SCAN+rVV10 single point with band energies, 5 runs (7 atoms, 640 k-points, spin-polarised): from 62 s (bands at 352 k-points) to 99 s (bands at 320 k-points) on 16 vCPUs, summing to 7.0 min.", "BoltzTraP2, band interpolation and Boltzmann transport, 3 runs (7 atoms, 10 bands): from 5 s (137 irreducible k-points) to 8 s (952 irreducible k-points) on 4 vCPUs (AMD EPYC), summing to 18 s.", "Together these used 1.9 vCPU-hours."]}}